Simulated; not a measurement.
{"step": "AlH(CH3)2* → Al(CH3)2* + H*", "covered_by": "Ta*, 25 in the cell, or 17.9 a nm²", "face": "Al₃Ta(110)", "about": "Part of a network of reactions for the thermal atomic layer deposition of Al3Ta on itself. The slab was cut from the crystal at rev-vdW-DF2's lattice (a = 3.846, c = 8.550 Å), and is 8.1 Å thick, with its lowest 57% of atoms held and Al outermost. In rev-vdW-DF2 it had the lowest surface energy of 23 endings of 9 low-index faces that aren't polar, each in its smallest cell, at chemical potentials midway between those of the film's equilibria with its two neighbouring solids. In rev-vdW-DF2's tests of this slab with Cl, CO and an adatom, a finer k-mesh than the energies' moved an energy of adsorption by up to 0.01 eV (0.7%), a wider cell (where the site was the same) by 0.01 eV (0.6%), and more held layers by 0.04 eV (2.3%), where the percentages are of those energies' mean size.", "method": "Plane-wave PAW DFT in our DFT code. rev-vdW-DF2 made the structures and vibrations, from starts that learned potentials proposed, and r²SCAN+rVV10, optB88-vdW and RPBE are single points on those structures. optB88-vdW is close kin to rev-vdW-DF2, so their agreement shows little. RPBE has no dispersion, so it binds large fragments too weakly, to the slab and to each other. A star marks what is adsorbed. Energies are electronic, with no zero-point energy unless they say so. PET-MAD ran with D3 dispersion. The slab is Al66Ta18, with its lowest 48 atoms held, in a cell of 1.40 nm² by 27.5 Å, with a dipole correction. Its k-mesh is 2×2 shifted for structures and 3×3 for energies, which are extrapolated from a Gaussian smearing of 0.2 eV. Each energy had a search for lower electronic states. rev-vdW-DF2's also tested for a magnet, and the other methods have spin only where it found one. In a bond or a structure the slab's atoms are marked (s) and the layer's (l), and z is from the slab's highest atom under the layer alone. Atoms count as bonded within 1.22 times the sum of their covalent radii plus 0.1 Å, and hollows of different stacking aren't told apart. Wavenumbers are with the slab held still, so by the reduced mass the stretch of a bond to one of its atoms is too low, by up to about half where that atom is much the lighter. The layer is held still too, so the stretch of a heavy atom's bond to one of its light atoms can be several times too low. The layer serves as the surface. Its atoms stay near their places in the lowest arrangement found in which all touch the slab, and none of the slab's moves by over about 1.8 Å. Each energy is taken against that layer alone. Whatever the equation names is added to the whole layer. Whether such a layer would form, or last at a process's temperature, isn't tested here. Each reactant and product is at its lowest found, in a cell of its own with the whole layer.", "the_layer_alone_in_rev-vdW-DF2": {"copies_by_their_bonds": {"Ta to 1 Al": 11, "Ta to 4 Al and 1 Ta": 6, "Ta to 5 Al": 6, "Ta to 2 Al": 2}, "contacts_of_bonding_length_between_copies": {"Ta–Ta": 77}, "it_rebuilds_the_face": "It moves atoms of the slab by up to about 1.1 Å."}, "search": "The learned potential PET-MAD began 18 scans and 40 guesses with the bonds half made, and refined the lowest. DFT tried 3 of its lowest paths, and a lower one may exist. Moves between sites are taken to be faster than the step.", "known_errors": ["Against 15 barriers of small molecules on Ru, Rh, Ir and NiAl, derived from measurements (three are those of functionals that match molecular beams, one of them RPBE), the mean absolute error was 0.41 eV (46% of the mean size) in rev-vdW-DF2, 0.50 (55%) in r²SCAN+rVV10, 0.35 (39%) in optB88-vdW and 0.16 (18%) in RPBE. On average rev-vdW-DF2 put the 7 from the gas 0.56 eV (77%) too low, the 5 splittings on the surface 0.29 eV (31%) too low and the 3 recombinations 0.28 eV (22%) too high. In rev-vdW-DF2, 29 differences between them of over 0.2 eV (0.87 on average) were 58% off, and 86% had the right sign. So rev-vdW-DF2 missed our pass mark (0.2 eV and 25%, with differences under 50% off and 85% right in sign). RPBE met it. Trends between faces are barely tested. No measured case had a halogen, a precursor or a large ligand, or was on Mo or a silicide.", "In all 26 whole reactions that were checked against tabulated enthalpies (of metal halides, carbonyls and RuO₄), all four methods put the way from the gaseous precursor to the film too far uphill, by a mean 1.6 to 1.9 eV a molecule (47% to 57% of the mean size). Their spread doesn't show this error, and how it's shared among the steps is unknown.", "That check is of clean faces. Among spectators only two values were checked, water's binding among O on Ru and CO's barrier to burning among O on Rh (with 0.44 of a layer, against the measured 0.5), and the mean absolute error was 0.18 eV (20% of the mean size) in rev-vdW-DF2, 0.33 (37%) in r²SCAN+rVV10, 0.18 (21%) in optB88-vdW and 0.27 (30%) in RPBE. These are too few for a pass.", "A lower arrangement may exist. A fragment that is no step's reactant has seldom had such a start.", "Of 161 random states and tops on covered faces, a search twice as long from another seed found one lower by over 0.1 eV for 29 (18%), by 1.12 eV at most, and only a higher one for 25. It found one for 1 of the 2 that had none.", "In 14 random cases with no spin in the narrower cells, VASP's r²SCAN+rVV10 gave the saddles' heights over their two ends within 0.008 eV of this program's on average (1.0% of their mean size), and 0.04 eV at worst."], "outcome": "The top is a saddle that was converged on DFT's forces, with a negative curvature along its mode. DFT relaxations from its two sides gave the structures before and after it. Those could stop at 0.05 eV/Å, so either may be a shelf and no true minimum.", "top_above_the_reactants_eV": {"covered": {"rev-vdW-DF2": 0.23, "r²SCAN+rVV10": 0.22, "optB88-vdW": 0.2, "RPBE": 0.11, "range": "0.12 eV, 63% of their mean size (0.03 eV without RPBE)"}, "clean": {"rev-vdW-DF2": 0.45, "r²SCAN+rVV10": 0.55, "optB88-vdW": 0.45, "RPBE": 0.45}}, "top_above_the_free_molecule_eV": {"covered": {"rev-vdW-DF2": -3.38, "r²SCAN+rVV10": -4.01, "optB88-vdW": -3.25, "RPBE": -2.46, "range": "1.55 eV, 47% of their mean size (0.76 eV without RPBE)", "signs": "agree"}, "clean": {"rev-vdW-DF2": -1.25, "r²SCAN+rVV10": -1.41, "optB88-vdW": -1.2, "RPBE": -0.56}}, "top_above_the_products_eV": {"covered": {"rev-vdW-DF2": 0.82, "r²SCAN+rVV10": 1.02, "optB88-vdW": 0.71, "RPBE": 0.68, "range": "0.34 eV, 42% of their mean size (0.31 eV without RPBE)"}, "clean": {"rev-vdW-DF2": -0.2, "r²SCAN+rVV10": -0.22, "optB88-vdW": -0.19, "RPBE": -0.17}}, "reaction_energy_eV": {"covered": {"rev-vdW-DF2": -0.59, "r²SCAN+rVV10": -0.8, "optB88-vdW": -0.5, "RPBE": -0.56, "range": "0.30 eV, 49% of their mean size (0.30 eV without RPBE)", "signs": "agree"}, "clean": {"rev-vdW-DF2": 0.65, "r²SCAN+rVV10": 0.77, "optB88-vdW": 0.65, "RPBE": 0.62}}, "rise_of_the_top_from_the_clean_face_eV": {"rev-vdW-DF2": -2.13, "r²SCAN+rVV10": -2.6, "optB88-vdW": -2.05, "RPBE": -1.9, "range": "0.70 eV, 32% of their mean size (0.55 eV without RPBE)", "signs": "agree"}, "rates": {"about": "By transition-state theory, at kT/h over the highest in free energy of the top and the two sides, with no tunnelling, diffusion or count of equivalent paths. Where two fragments meet, a constant is per site, and is to be multiplied by both coverages. The adsorbate's atoms vibrate harmonically on a rigid slab, with imaginary modes and those under 50 cm⁻¹ raised to that, which understates the entropy of what is loosely bound. They leave out the layer's own vibrations and the entropy of its arrangements.", "°C": [200, 300, 400], "forward": {"rev-vdW-DF2_zero_point_change_to_the_top_eV": -0.04, "rev-vdW-DF2_prefactor_over_the_top_at_300_°C_per_s": "2.8e+13", "log10_rate_constant_per_s": {"rev-vdW-DF2": [11.3, 11.7, 12.0], "r²SCAN+rVV10": [11.4, 11.8, 12.1], "optB88-vdW": [11.6, 12.0, 12.2], "RPBE": [12.6, 12.8, 12.9], "range": [1.3, 1.1, 0.9], "range_without_RPBE": [0.3, 0.3, 0.2]}}, "backward": {"rev-vdW-DF2_zero_point_change_to_the_top_eV": -0.02, "rev-vdW-DF2_prefactor_over_the_top_at_300_°C_per_s": "7.6e+13", "log10_rate_constant_per_s": {"rev-vdW-DF2": [5.3, 6.9, 8.0], "r²SCAN+rVV10": [3.1, 5.1, 6.5], "optB88-vdW": [6.5, 7.8, 8.8], "RPBE": [6.8, 8.1, 9.0], "range": [3.7, 3.0, 2.5], "range_without_RPBE": [3.4, 2.7, 2.3]}}, "from_the_gas": {"about": "Of an ideal gas that is trapped at every collision, and then either leaves or takes this step, on 15 sites a nm².", "collisions_per_site_and_s_at_10_Pa": [11000.0, 9600.0, 8900.0], "log10_chance_per_collision": {"rev-vdW-DF2": [0.0, 0.0, 0.0], "r²SCAN+rVV10": [0.0, 0.0, 0.0], "optB88-vdW": [0.0, 0.0, 0.0], "RPBE": [0.0, 0.0, 0.0], "range": [0.0, 0.0, 0.0], "range_without_RPBE": [0.0, 0.0, 0.0]}}}, "in_rev-vdW-DF2": {"apart": {"AlH(CH3)2*": "Al to 5 Ta; C to 2 Ta; C to 1 Ta; H to 1 Ta (×2)", "Al(CH3)2*": "Al to 6 Ta; C to 2 Ta (×2); H to 1 Ta (×2)", "H*": "H to 2 Ta"}, "along_the_path": {"before": {"eV_against_the_top_on_the_structures_mesh": -0.01, "parting_Al1–H10_Å": 1.86, "bonded": "Al to 4 Ta; C to 1 Ta (×2); H to 1 Ta (×3)"}, "top": {"eV_against_the_top_on_the_structures_mesh": 0.0, "parting_Al1–H10_Å": 2.07, "bonded": "Al to 4 Ta; C to 1 Ta (×2); H to 1 Ta (×3)"}, "after": {"eV_against_the_top_on_the_structures_mesh": -0.62, "parting_Al1–H10_Å": 3.91, "bonded": "Al to 6 Ta; C to 1 Ta; H to 1 Ta; C to 2 Ta; H to 2 Ta"}}, "at_the_top": {"bonds_to_the_slab_Å": {"Al1–Ta(l)": [2.69, 2.78, 2.79, 2.81], "C2–Ta(l)": [2.56], "H5–Ta(l)": [2.2], "C6–Ta(l)": [2.49], "H9–Ta(l)": [2.21], "H10–Ta(l)": [1.92]}, "own_bonds_Å": {"Al1–C2": 2.06, "Al1–C6": 2.1}, "bader_charge_e": -0.55, "bader_charges_e": {"Al1": 1.54, "C2": -0.74, "C6": -0.72}, "work_function_eV": {"the_layer_alone": 4.11, "with_it": 3.85}, "wavenumbers_cm-1": "345i 101 112 130 150 165 180 206 263 271 465 526 554 596 610 619 686 1229 1252 1301 1309 1405 1411 1421 2680 2708 2927 2936 2984 2993", "structure_Å": "Al1 0.00 0.00 3.19; C2 -0.66 -1.54 4.37; H3 -1.45 -1.06 4.97; H4 0.18 -1.81 5.05; H5 -1.11 -2.54 4.12; C6 1.43 1.00 4.36; H7 0.76 1.30 5.18; H8 2.13 0.23 4.74; H9 2.08 1.91 4.23; H10 -1.52 1.36 3.50; Ta(l) -0.99 2.08 1.80; Ta(l) 1.73 1.87 2.04; Ta(l) 0.47 -0.24 0.42; Ta(l) -0.86 -2.33 1.94"}}, "notes": ["Where a top lies below the reactants or the products, the barrier is only the rise to the higher of those."], "doubts": ["Some of these results are doubtful; see the notes after them."], "notes_on_the_results": {"doubts": ["On PET-MAD 39 of 112 starts of AlH(CH3)2* broke up, so it may split as it lands. Its state is only the lowest that stayed whole."]}, "run_times": ["a search for a fragment's layers with the learned potential PET-MAD (114 atoms): 4,065 s on 16 vCPUs (AMD EPYC).", "anneals by molecular dynamics, and relaxations with a learned potential, and not DFT (109 atoms): 120 s on one shared H100.", "relaxations with a learned potential, and not DFT (109 atoms): 1 s on one shared H100.", "rev-vdW-DF2 relaxation of a slab in our DFT code, 2 runs (109 atoms): 124 to 478 s each on 16 vCPUs (AMD EPYC).", "rev-vdW-DF2 single point on a slab in our DFT code, with a search for lower electronic states, 3 runs (109 atoms): 120 to 789 s each on 16 vCPUs (AMD EPYC, Intel Xeon).", "a search for a fragment's poses with the learned potential PET-MAD (119 atoms): 1,391 s on 16 vCPUs (AMD EPYC).", "a search for a step's saddles with the learned potential PET-MAD (119 atoms): 1,541 s on 16 vCPUs (Intel Xeon).", "rev-vdW-DF2 search for a saddle and its ends in our DFT code, with the learned potential PET-MAD choosing the steps (119 atoms): 4,577 s on 16 vCPUs (Intel Xeon).", "r²SCAN+rVV10 single point on a slab in our DFT code, with a search for lower electronic states, 2 runs (109 to 119 atoms): 425 to 480 s each on 16 vCPUs (AMD EPYC, Intel Xeon).", "optB88-vdW single point on a slab in our DFT code, with a search for lower electronic states, 2 runs (109 to 119 atoms): 207 to 360 s each on 16 vCPUs (Intel Xeon).", "RPBE single point on a slab in our DFT code, with a search for lower electronic states, 2 runs (109 to 119 atoms): 136 to 157 s each on 16 vCPUs (Intel Xeon).", "a run of our DFT code that needed more memory (119 atoms): 601 s on 16 vCPUs (AMD EPYC).", "rev-vdW-DF2 single point on a slab in our DFT code, with a search for lower electronic states (119 atoms): 561 s on 32 vCPUs (AMD EPYC).", "rev-vdW-DF2 force constants of an adsorbate by finite differences in our DFT code, 2 runs (119 atoms): 690 to 1,080 s each on 16 vCPUs (AMD EPYC)."]}